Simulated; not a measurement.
{"formula": "K3P6N11", "space_group": "P4_132", "property": "elastic stiffness", "method": {"name": "r²SCAN, from the stresses under strains of about 1% with the atoms relaxed, at 0 K", "program": "dft", "known_error": "In our tests of r²SCAN on semiconductors and insulators without moments, the bulk modulus was typically 6% from the measured one (167 crystals), and the shear modulus 4%, mostly too high (57)."}, "notes": ["The constants are the independent ones, in Voigt's notation.", "The first three moduli are a polycrystal's, as Hill's means of Reuss's and Voigt's bounds, and they give the sound speeds and the Debye temperature. The hydrostatic bulk modulus is a single crystal's, in the limit of zero pressure. The minimum conductivity is Cahill's estimate of what vibrations alone would carry in the same solid fully disordered, at high temperature, and isn't the crystal's.", "An elastically stable crystal can still have unstable vibrations.", "The remaining notes are on the crystal's structure and ground state.", "The gap in r²SCAN is typically 20 to 30% too narrow, by our tests."], "structure": {"cell": {"a": 10.409}, "sites": [["K", "4a", 0.375, 0.375, 0.375], ["K", "8c", 0.7506, 0.7506, 0.7506], ["P", "24e", 0.0334, 0.8221, 0.5516], ["N", "8c", 0.2037, 0.2037, 0.2037], ["N", "12d", 0.125, 0.1976, 0.4476], ["N", "24e", 0.0139, 0.3556, 0.2791]], "relaxed_in": "r²SCAN", "starting_structure": "a calculated one from the Materials Project"}, "values": {"bulk_modulus_GPa": 63.9, "shear_modulus_GPa": 56.8, "young_modulus_GPa": 132, "poisson_ratio": 0.16, "elastically_stable": true, "elastic_constants_GPa": {"C11": 133, "C12": 29.4, "C44": 60.5}, "density_g_per_cm3": 2.69, "hydrostatic_bulk_modulus_GPa": 63.9, "bulk_modulus_bounds_GPa": [63.9, 63.9], "shear_modulus_bounds_GPa": [56.6, 57.0], "universal_anisotropy_index": 0.03, "bulk_over_shear_modulus": 1.12, "young_moduli_along_x_y_z_GPa": [122, 122, 122], "linear_compressibilities_along_x_y_z_per_TPa": [5.21, 5.21, 5.21], "longitudinal_sound_speed_km_per_s": 7.2, "transverse_sound_speed_km_per_s": 4.59, "mean_sound_speed_km_per_s": 5.05, "debye_temperature_K": 622, "minimum_lattice_thermal_conductivity_W_per_m_K": 1.6}, "ground_state": {"method": "r²SCAN", "program": "dft", "energy_above_hull_meV_per_atom": 0, "magnetic_order": "none"}, "run_times": {"this_property": ["r²SCAN relaxation in a fixed cell for the elastic constants, 3 runs (80 atoms, 3×3×3 k-mesh): from 19 s (2 steps) to 1.7 min (6 steps) on 16 vCPUs, summing to 3.4 min."]}}